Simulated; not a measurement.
{"formula": "CdCr2O4", "space_group": "Fd-3m", "property": "the optical frequencies, with the atoms that move in each", "method": {"name": "lattice dynamics at Γ, starting from the crystal as relaxed in rVV10", "program": "VASP 6.6.1", "run_in": "rVV10", "as_run": ["VASP calculated the vibrations at Γ from displacements in rVV10, for the relaxed crystal, in its magnetic order and averaged over that order's domains."], "in_general": "The harmonic frequencies at the zone centre of the primitive cell are calculated in the ground state's own method and magnetic order, for a metal or an insulator. They leave out the longitudinal shift, anharmonicity and the rest of the zone, so they can't show that a crystal is stable. Against 15 or more crystals' measurements, r²SCAN's and HSE06's highest frequency was typically 2 or 3% off, more if soft. Our DFT code gives the force constants, or VASP the forces on displaced atoms, from which our own scripts take them. The scripts impose the crystal's symmetry and the acoustic sum rule, and find the modes."}, "notes": ["VASP calculated the vibrations at Γ from displacements in rVV10, for the relaxed crystal, in its magnetic order and averaged over that order's domains."], "values": {"lowest_optical_vibration_at_Γ_in_cm⁻¹": 126, "highest_vibration_at_Γ_without_the_longitudinal_shift_in_cm⁻¹": 648}, "structure": {"origin_choice": 2, "cell": {"a": 8.704}, "sites": [["Cd", "8a", 0.125, 0.125, 0.125], ["Cr", "16d", 0.5, 0.5, 0.5], ["O", "32e", 0.2687, 0.2687, 0.2687]], "relaxed_in": "rVV10", "starting_structure": "a measured one from the Crystallography Open Database"}, "notes_on_the_results": {"notes": ["Optical vibrations at Γ in cm⁻¹, each with the element that has the largest share of its kinetic energy: 126 (×3, 96% Cd), 137 (×3, 50% Cd), 187 (×3, 75% Cr), 271 (×2, 98% Cr), 329 (×3, 81% Cr), 377 (×3, 100% O), 392 (×3, 75% O), 414 (×2, 100% O), 414 (96% Cr), 426 (×2, 98% O), 434 (×3, 66% O), 459 (×3, 98% O), 557 (×3, 98% O), 565 (×3, 85% O), 625 (96% O), 648 (100% O). In a polar crystal these are the transverse frequencies.", "Each element's frequency in cm⁻¹, if one of its atoms moved in every primitive cell, all in step, with the other atoms held, as a root mean square over sites and directions: Cd 155, Cr 308 and O 459. The root mean square of all the frequencies at Γ, with the three acoustic ones as zero, is 389 cm⁻¹."]}, "run_times": {"this_calculation": ["VASP, rVV10 forces in one displaced cell for Γ phonons, 11 runs (28 atoms, 64 k-points, spin-polarised): 19 to 31 min each on 16 vCPUs, summing to 4.4 h."]}}